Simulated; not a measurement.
{"formula": "TiSe2", "space_group": "P-3m1", "property": "the optical frequencies, with the atoms that move in each", "method": {"name": "lattice dynamics at Γ, starting from the crystal as relaxed in LAK", "program": "VASP 6.6.1", "run_in": "LAK", "as_run": ["VASP calculated the vibrations at Γ from displacements in LAK, for the relaxed crystal."], "in_general": "The harmonic frequencies at the zone centre of the primitive cell are calculated in the ground state's own method and magnetic order, for a metal or an insulator. They leave out the longitudinal shift, anharmonicity and the rest of the zone, so they can't show that a crystal is stable. Against 15 or more crystals' measurements, r²SCAN's and HSE06's highest frequency was typically 2 or 3% off, more if soft. Our DFT code gives the force constants, or VASP the forces on displaced atoms, from which our own scripts take them. The scripts impose the crystal's symmetry and the acoustic sum rule, and find the modes."}, "notes": ["VASP calculated the vibrations at Γ from displacements in LAK, for the relaxed crystal."], "structure": {"cell": {"a": 3.618, "c": 6.377}, "sites": [["Ti", "1a", 0, 0, 0], ["Se", "2d", "1/3", "2/3", 0.2375]], "relaxed_in": "LAK", "starting_structure": "a measured one from the Crystallography Open Database"}, "values": {"lowest_optical_vibration_at_Γ_in_cm⁻¹": 101, "highest_vibration_at_Γ_without_the_longitudinal_shift_in_cm⁻¹": 297}, "notes_on_the_results": {"notes": ["Optical vibrations at Γ in cm⁻¹, each with the element that has the largest share of its kinetic energy: 101 (×2, 77% Ti), 141 (×2, 100% Se), 199 (100% Se), 297 (77% Ti).", "Each element's frequency in cm⁻¹, if one of its atoms moved in every primitive cell, all in step, with the other atoms held, as a root mean square over sites and directions: Ti 166 and Se 132. That leaves out the forces between an atom and its own copies, the nearest 3.6 Å away, so an atom that moved alone could be far faster. The root mean square of all the frequencies at Γ, with the three acoustic ones as zero, is 144 cm⁻¹."]}, "run_times": {"this_calculation": ["VASP, LAK forces in one displaced cell for Γ phonons, 4 runs (3 atoms, 3,564 k-points): 3.0 to 4.9 min each on 16 vCPUs, summing to 15 min."]}}